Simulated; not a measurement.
{"formula": "Fr2US3", "space_group": "C2/m", "property": "refractive index and optical absorption", "method": {"name": "r²SCAN+rVV10 by independent particles, moved to HSE06's gap, without excitons, local fields, phonons or spin–orbit coupling", "program": "dft", "known_error": "We have no test on magnets, and in our tests on 54 other crystals with direct gaps over 1.2 eV, it missed the refractive index measured below the gap by 3% on average."}, "notes": ["Spin–orbit coupling, which is left out, splits a partly filled f shell, and may change the gap and this spectrum markedly.", "The onsets share the error of HSE06's gap. We have no test on such magnets, and in our tests on four magnetic dioxides of actinides HSE06 missed the measured gap by 0.3 eV on average.", "Coordinates of k are in the reciprocal axes of the conventional cell.", "The remaining notes are on the crystal's structure and ground state.", "Nearly all the compounds of Fr from which the hull is built are copies of like elements' compounds, so a missing competing phase is likelier than usual.", "A partly filled 5f shell has several states in r²SCAN, and a calculation can end in one that is up to 0.1 eV per atom above the lowest, with another gap and another ranking of the magnetic orders.", "The ground state's moments on uranium are the spins alone, without the orbital moments that spin–orbit coupling brings. The real moments on uranium, and their order, may be quite different, or they may vanish.", "r²SCAN+rVV10 can choose the wrong magnetic order, or give one to a crystal that really has none."], "caution": "Some of these results are doubtful; see the notes after them.", "values": {"refractive_index_at_long_wavelengths": 2.11, "electronic_permittivity": 4.43, "refractive_index_at_589_nm": 2.21, "refractive_index_at_589_nm_by_polarisation": {"nearly perpendicular to the ab plane": 2.11, "along b": 2.23, "at 7° from a": 2.29}, "birefringence_at_long_wavelengths": 0.105, "birefringence_at_589_nm": 0.181, "abbe_number": null, "onset_of_direct_absorption_at_1_per_μm_eV": 2.63, "onset_above_band_gap_eV": 0.17, "onset_of_direct_absorption_at_10_per_μm_eV": 3.91, "direct_absorption_at_589_nm_per_μm": 0, "efficiency_of_an_ideal_solar_cell_0.5_μm_thick_by_direct_absorption_percent": 9.9}, "structure": {"cell": {"a": 7.574, "b": 12.998, "c": 8.617, "beta": 107.17}, "sites": [["Fr", "2a", 0, 0, 0], ["Fr", "2d", 0, 0.5, 0.5], ["Fr", "4g", 0, 0.3514, 0], ["U", "4h", 0, 0.168, 0.5], ["S", "4i", 0.1587, 0, 0.6813], ["S", "8j", 0.236, 0.2035, 0.3092]], "relaxed_in": "r²SCAN+rVV10", "starting_structure": "a guess, made by putting other elements into another crystal's structure, with its cell estimated from like compounds, by learned potentials and a fit to DFT's volumes"}, "ground_state": {"method": "r²SCAN+rVV10", "program": "dft", "energy_above_hull_meV_per_atom": 0, "magnetic_order": "ferromagnetic", "kind_of_order_is_decided_in_this_method": false}, "notes_on_the_results": {"notes": ["Every transition is moved up by 1.85 eV, which makes the least direct gap 2.47 eV, as in HSE06. That is also its band gap.", "The transition across r²SCAN+rVV10's least direct gap, at a point near k = (0.19, 1, 0.4), is forbidden or nearly so: its Kane energy 2|p|²/m is under 0.01 eV. No transition at that point up to 3.0 eV higher has a mean Kane energy of 1 eV.", "Some polarisation reaches 1 per μm at 2.61 eV, and at 3.01 eV all of them do, a spread of 0.40 eV. The first polarisation lies at 3° from a and the last at 8° from c, 78° apart.", "Up to 9 eV, the mean ε₂, smoothed by 0.1 eV, has peaks of 0.99 at 2.9 eV, 3.5 at 5.1 eV and 4.4 at 6.6 eV.", "The mean index rises by 0.1479 from 656 to 486 nm, for an Abbe number of 8.2, which doesn't count, since the crystal absorbs at or near those wavelengths.", "Sunlight (AM1.5G) offers 6.6 mA/cm² above the band gap of 2.47 eV, of which a film 500 nm thick on a mirror, with no reflection at its front, absorbs 5.0. With only the radiative loss of a perfect absorber with that gap, a film's efficiency would be 9.9%. That is as uncertain as the absorption near the edge.", "The shift exceeds the gap that it corrects, so the strength of the absorption near the edge is uncertain. Where that absorption is strong, the index is uncertain too, even at long wavelengths. In a magnet one shift for all transitions is crude, and those within an ion's own shell, which colour many such crystals, are missing. With uranium, spin–orbit coupling could lower the edge by anything from almost nothing to about 1.2 eV, and no value from this spectrum is corrected for that. If p, d or f levels of uranium form a band edge, spin–orbit coupling mixes them, which can brighten a weak or forbidden transition, though not one that parity forbids, and can shrink the spread between polarisations. r²SCAN+rVV10 misplaces the f levels of uranium, so the transitions from or to them are unreliable.", "The remaining notes are on the crystal's structure and ground state.", "The magnetic order is undecided, since the states that were compared may fill their orbitals differently.", "r²SCAN puts the filled 5f levels of uranium too high and the empty ones too low, so the real gap may be much wider than r²SCAN's. Spin–orbit coupling, which is left out, splits the 5f bands of uranium, and may change the band gap markedly."]}, "run_times": {"this_property": ["HSE06 single point with band energies, 2 runs (12 atoms, 3×3×3 k-mesh, bands at 7 k-points, spin-polarised): 9.4 to 17 min each on 32 vCPUs (Intel Xeon).", "PBEsol+U single point, 2 runs (12 atoms, 8 k-points, spin-polarised): 25 to 39 s each on 4 vCPUs (Intel Xeon).", "PBEsol+U search for the lowest filling of the orbitals (12 atoms, 8 k-points, spin-polarised, light settings): 4.5 min on 4 vCPUs (Intel Xeon).", "r²SCAN+rVV10 single point with independent-particle optics, 2 runs (12 atoms, 100 k-points, spin-polarised): 7.7 min (94 empty bands, k·p interpolation between the k-points) and 9.6 min (1 k-point for the optics, 45 empty bands) on 16 vCPUs.", "Together these used 19 vCPU-hours."]}}